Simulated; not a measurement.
{"formula": "CsCaNpCl6", "space_group": "P-31c", "property": "relaxed structure and formation energy", "method": {"name": "r²SCAN+rVV10", "program": "dft", "known_error": "On compounds of Pa to Cm in our tests, with or without rVV10, it missed over 50 measured formation enthalpies by 0.07 to 0.08 eV per atom and 147 volumes by 2.2% on average."}, "notes": ["A learned potential took the relaxation's first steps, and DFT finished it. No distortion of lower symmetry was looked for, except any that an order of spins or orbitals brings, so the crystal may be unstable against one.", "The values with spin–orbit coupling rest on a further run, with no atom moved and the spins started along c. All the others leave it out. With Pa to Cm we haven't tested the coupling's effect on the formation energy against measurement, and it can differ much between functionals and between programs.", "The hull is built from a list of measured and predicted phases of these elements, in the same method. Most of those were relaxed by a learned potential and then loosely by DFT, which in a few left the potential's cell as it was.", "In our tests the cohesive energies of Th to Cm missed by up to 1 eV per atom.", "The formation energy is relative to bcc Cs, fcc Ca, α-Np and Cl₂ molecules.", "Our list of phases has no other structure of this formula, so none was compared.", "A partly filled 5f shell has several states in r²SCAN, and a calculation can end in one that is up to 0.1 eV per atom above the lowest, with another gap and another ranking of the magnetic orders.", "The moments on neptunium are the spins alone, without the orbital moment, which opposes the spin and is usually as large or larger. The real moments on neptunium, and their order, may be quite different, or they may vanish.", "Neptunium has no stable isotope, so this crystal is radioactive.", "With spin–orbit coupling a gap in r²SCAN+rVV10 is usually too narrow, so it needn't be nearer the real one than the gap without.", "r²SCAN+rVV10 can choose the wrong magnetic order, or give one to a crystal that really has none."], "caution": "Some of these results are doubtful; see the notes after them.", "structure": {"cell": {"a": 7.265, "c": 14.219}, "sites": [["Cs", "2b", 0, 0, 0], ["Ca", "2c", "1/3", "2/3", 0.25], ["Np", "2d", "2/3", "1/3", 0.25], ["Cl", "12i", -0.0027, 0.381, 0.6416]], "relaxed_in": "r²SCAN+rVV10", "before_relaxation": {"source": "a calculated one from the Alexandria database", "space_group": "P-31c", "cell": {"a": 7.294, "c": 15.061}, "sites": [["Cs", "2b", 0, 0, 0], ["Ca", "2c", "1/3", "2/3", 0.25], ["Np", "2d", "2/3", "1/3", 0.25], ["Cl", "12i", 0.0015, 0.3805, 0.6475]]}}, "values": {"formation_energy_eV_per_atom": -2.533, "energy_above_hull_meV_per_atom": 88, "cohesive_energy_eV_per_atom": 4.29, "band_gap_eV": 1.99, "gap_is_direct": true, "least_direct_gap_eV": 1.99, "density_g_per_cm3": 3.18, "volume_Å3_per_atom": 36.1, "magnetic_order": "ferromagnetic", "kind_of_order_is_decided_in_this_method": false, "net_moment_μB_per_formula_unit": 4.0, "formation_energy_with_spin_orbit_eV_per_atom": -2.507, "band_gap_with_spin_orbit_eV": 1.82, "dimensions_of_bonding": 3, "is_polar": false, "nearest_neighbours_Å": {"Ca–Cl": 2.73, "Np–Cl": 2.75, "Cs–Cl": 3.43}, "neighbours": {"Cs": "6 Cl at 3.43 Å [CsCl₆ octahedron]", "Ca": "6 Cl at 2.73 Å [CaCl₆ octahedron, angles 81 to 98°]", "Np": "6 Cl at 2.75 Å [NpCl₆ octahedron, angles 80 to 98°]", "Cl": "1 Ca at 2.73 Å, 1 Np at 2.75 Å and 1 Cs at 3.43 Å"}, "lowest_mixture_of_other_formulas": [{"formula": "CsCaCl3", "space_group": "Pm-3m", "share_of_atoms": 0.556, "formation_energy_eV_per_atom": -2.691, "structure_is_from": "the Materials Project"}, {"formula": "NpCl3", "space_group": "P6_3/m", "share_of_atoms": 0.444, "formation_energy_eV_per_atom": -2.533, "structure_is_from": "the Materials Project"}], "energy_above_that_mixture_meV_per_atom": 88}, "notes_on_the_results": {"notes": ["Through its 6 Cl, Ca shares edges with 3 Np. Through its 6 Cl, Np shares edges with 3 Ca. That count leaves out Cs.", "The magnetic order is undecided, since the lowest states are too close to rank with confidence. The spins lie 7.3 Å or more apart and hardly couple, so they would be paramagnetic at all but the lowest temperatures.", "The band gap is direct, at M. Both edges of the gap belong to the majority spin. The valence bands are as high at Γ, to within 0.01 eV. r²SCAN puts the filled 5f levels of neptunium too high and the empty ones too low, so the real gap may be much wider than r²SCAN's, as it was by 1.5 to 2 eV in our tests of three dioxides.", "A run with spin–orbit coupling can settle in several states, so it was started both afresh and from the saved density of a run without the coupling. The start from the density gives the values with the coupling, since it ended 313 meV per Np atom below the fresh start, which had a gap of 0.42 eV. These starts can't rule out a still lower state. Each run that read the density was on the DFT code, and its time includes a repeat of the run that saved it."]}, "run_times": {"relaxation_and_ground_state": ["The learned potential PET-OMat, first guess at the structure, which DFT may not use (18 atoms): 12 s on 4 vCPUs (AMD EPYC).", "r²SCAN+rVV10 single point, 6 runs (spin-polarised): from 25 s (36 atoms, 6 k-points, light settings) to 85 s (36 atoms, 16 k-points, light settings) on 16 vCPUs, summing to 4.6 min.", "r²SCAN+rVV10 single point, 3 runs (18 atoms, spin-polarised, light settings): from 93 s (12 k-points) to 1.9 min (18 k-points) on 4 vCPUs (Intel Xeon), summing to 5.0 min.", "r²SCAN+rVV10 relaxation, 3 runs (18 atoms, spin-polarised): from 57 s (75 k-points, 2 steps) to 6.0 min (32 k-points, 13 steps) on 16 vCPUs, summing to 8.0 min.", "r²SCAN+rVV10 single point with band energies, 3 runs (18 atoms, spin-polarised): from 34 s (75 k-points, bands at 29 k-points) to 88 s (75 k-points, bands at 9 k-points) on 16 vCPUs, summing to 2.7 min.", "r²SCAN+rVV10+SOC single point with band energies, 2 runs (18 atoms, 12 k-points): 3.3 min (bands at 11 k-points) and 5.7 min (with a search for the band edges over many further k-points) on 16 vCPUs.", "r²SCAN+rVV10+SOC single point with band energies, 2 runs (18 atoms, 12 k-points): 12 min (bands at 11 k-points) and 42 min (with a search for the band edges over many further k-points) on 4 vCPUs (Intel Xeon).", "Together these used 10 vCPU-hours."]}}